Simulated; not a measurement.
{"formula": "LiMoP2O7", "space_group": "P2_1", "property": "effective masses", "method": {"name": "r²SCAN+U without spin–orbit coupling or phonons, as the bare bands' conductivity masses, averaged over each edge's carriers at 300 K", "program": "The DFT code and BoltzTraP2 26.3.1"}, "notes": ["A carrier's mass is the harmonic mean over directions.", "The distance to the next band is the least at one k-point, among the states within 0.1 eV of the edge.", "A density-of-states mass is that of one band with both spins which would hold as many carriers.", "The moments are held in their order, which a real crystal may have lost at 300 K. Another order, even of nearly the same energy, can halve or double a heavy mass.", "These masses can depend strongly on the U, and with the same U two codes differed by a quarter in one of our tests. Real carriers in such a crystal may hop as small polarons, which are left out.", "Coordinates of k are in the reciprocal axes of the conventional cell.", "The remaining notes are on the crystal's structure and ground state.", "The gap in r²SCAN+U may be too narrow, but a U on Mo or W can also open a gap in a crystal that is really a metal.", "r²SCAN+U can choose the wrong magnetic order, or give one to a crystal that really has none."], "caution": "Some of these results are doubtful; see the notes after them.", "values": {"electron_mass_mₑ": 2.7, "electron_masses_by_direction_mₑ": {"along b": 2.2, "at 9° from the normal to the ab plane": 2.4, "at 9° from a": 4.3}, "electron_density_of_states_mass_mₑ": 2.4, "effective_density_of_conduction_states_at_300_K_per_cm3": 9.5e+19, "conduction_bottom_at": "near k = (0.3, 0, 0.2)", "distance_to_the_next_conduction_band_of_its_spin_eV": 0.06, "distance_to_the_conduction_bottom_of_the_other_spin_eV": 0.07, "hole_mass_mₑ": 12, "hole_masses_by_direction_mₑ": {"at 8° from a": 7.2, "along b": 14, "at 8° from the normal to the ab plane": 25}, "hole_density_of_states_mass_mₑ": 12, "effective_density_of_valence_states_at_300_K_per_cm3": 1.1e+21, "valence_top_at": "zone-boundary point k = (0.5, 0, −0.5)", "distance_to_the_next_valence_band_of_its_spin_eV": 0.0, "distance_to_the_valence_top_of_the_other_spin_eV": 1.55}, "structure": {"cell": {"a": 4.908, "b": 8.441, "c": 7.082, "beta": 109.04}, "sites": [["Li", "2a", 0.1858, 0, 0.1679], ["Mo", "2a", 0.2105, 0.6446, 0.225], ["P", "2a", 0.2074, 0.9315, 0.5795], ["P", "2a", 0.406, 0.3229, 0.034], ["O", "2a", 0.0582, 0.4617, 0.3636], ["O", "2a", 0.1388, 0.8487, 0.379], ["O", "2a", 0.2099, 0.1784, 0.9943], ["O", "2a", 0.237, 0.4773, 0.0093], ["O", "2a", 0.3808, 0.0811, 0.5831], ["O", "2a", 0.391, 0.826, 0.0883], ["O", "2a", 0.4054, 0.8046, 0.7361]], "relaxed_in": "r²SCAN+U (U = 2.7 eV on Mo)", "starting_structure": "a measured one from the Crystallography Open Database"}, "ground_state": {"method": "r²SCAN+U", "program": "dft", "energy_above_hull_meV_per_atom": 0, "magnetic_order": "ferromagnetic", "kind_of_order_is_decided_in_this_method": false}, "notes_on_the_results": {"notes": ["HSE06 puts the conduction bottom at zone-boundary point k = (0.5, 0, 0), so the electrons' masses may differ from these.", "HSE06 puts the valence top at zone-boundary point k = (0.5, 0.5, 0), so the holes' masses may differ from these.", "The remaining notes are on the crystal's structure and ground state.", "The magnetic order is undecided, since the lowest states are too close to rank with confidence.", "The gap depends on the order: in r²SCAN+U and on the same k-points, another state, with opposed spins and no net moment, has a gap that is 0.19 eV wider."], "on_the_method": {"known_error": "We have no test on magnets or on bands as narrow as its holes', whose masses depend strongly on the functional and the U, and whose real carriers often hop as small polarons."}}, "run_times": {"this_property": ["r²SCAN+U single point with band energies, 7 runs (22 atoms, 144 k-points, spin-polarised): from 27 s (bands at 2 k-points) to 2.1 min (bands at 320 k-points) on 16 vCPUs (AMD EPYC), summing to 8.1 min.", "BoltzTraP2, band interpolation and Boltzmann transport (22 atoms, 12 bands, 686 irreducible k-points): 36 s on 4 vCPUs (AMD EPYC).", "Together these used 2.2 vCPU-hours."]}}